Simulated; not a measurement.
{"formula": "LaZnPO", "space_group": "P4/nmm", "property": "point defect", "of": {"defect": "F on O's site"}, "method": {"name": "r²SCAN supercell at one k-point, searched from several starting structures in PBEsol, corrected for its size, and set against HSE06's band edges", "program": "VASP 6.6.1, with our DFT code for the band edges and the permittivity, and pydefect 0.10.1 for the correction"}, "notes": ["Charges from +1 to −1 were calculated, in a supercell of 64 atoms whose images lie 11.4 Å apart. There, at one mean-value k-point, away from Γ, VASP relaxed ten defect structures with PBEsol, and then, with r²SCAN, the best at each charge that the defect held. A relaxation stops, often at its first step in the second functional, once it is predicted to gain under 4 meV more in the first or 8 meV in the second, and that gain is counted. One that runs out of steps may have up to 50 meV left. The size correction (after Kumagai and Oba) uses a static permittivity of 19 to 26 by axis.", "Only the nearest neighbours are listed, so longer bonds may be left out."], "caution": "Some of these results are doubtful; see the notes after them.", "structure": {"origin_choice": 2, "cell": {"a": 4.028, "c": 8.94}, "sites": [["La", "2c", 0.25, 0.25, 0.3608], ["Zn", "2a", 0.75, 0.25, 0], ["P", "2c", 0.25, 0.25, 0.8388], ["O", "2b", 0.75, 0.25, 0.5]], "relaxed_in": "r²SCAN", "starting_structure": "a calculated one from the Materials Project"}, "values": {"host_band_gap_eV": 1.43, "stable_charges": [1, 0], "further_charges_may_be_stable": true, "transition_levels": [{"charges": "+1/0", "above_valence_band_eV": 1.43, "below_conduction_band_eV": 0.01, "kind": "shallow donor"}], "formation_energy_with_fermi_level_at_valence_band_top_eV": {"+1": -1.25, "0": 0.17}, "formation_energy_with_fermi_level_in_mid_gap_eV": -0.54, "growth_for_these_energies": {"favours_the_defect": "most", "chemical_potentials_from_elements_at_0_K_eV": {"F": -5.05, "O": -4.66}, "in_equilibrium_with": ["solid LaZn₃P₃ (structure by analogy)", "solid LaF₃ from the Materials Project", "solid LaP from the Materials Project", "solid LaZn₁₃ from the Materials Project"]}}, "ground_state": {"method": "r²SCAN", "program": "our DFT code", "energy_above_hull_meV_per_atom": 0, "magnetic_order": "none"}, "notes_on_the_results": {"notes": ["Aligned by the mean electrostatic potential, HSE06's valence-band top lies 0.29 eV below r²SCAN's, and its conduction-band bottom 0.22 eV above r²SCAN's, whose gap is 0.93 eV with the supercell's settings. Unless it is said below, a deep level stays put while those edges move, so its depth changes by that edge's shift.", "The level (+1/0) is shallow: no deeper state of its electron was found by a search that began in PBEsol, and a hydrogen-like model with a calculated band mass of 0.27 free-electron masses binds it by under 0.01 eV.", "At a charge of +1, it has 4 La at 2.49 Å and 4 O at 2.80 Å, where O had 4 La at 2.37 Å and 4 O at 2.85 Å.", "Much of the conduction-band bottom lies on La, whose 4f levels r²SCAN misplaces, so the defect's levels are less sure than usual. At a charge of −1 the extra electrons spread widely from each of the search's usual starting structures that settled in PBEsol, whose conduction band lies too low. So four distorted starting structures were relaxed again at a k-point where that band lies 0.67 eV higher. None gave a settled structure with those electrons localised in the gap. A DX centre isn't ruled out.", "F₂ and O₂ are taken as no richer than at 1000 K and 1 bar, and all else is at 0 K. With the Fermi level less than 1.25 eV above the valence-band top its energy is below zero, so it would form until it had pushed the Fermi level back.", "The remaining notes are on the crystal's structure and ground state.", "At its size, the gap in r²SCAN is typically 20 to 40% too narrow, by our tests, and can be under half the real one."], "on_the_method": {"known_error": "Twenty donors' levels were 0.15 eV from measured ones on average, but the seven deeper than 0.1 eV were 0.4 off and the worst 1.4; formation energies were 0.5 eV off for Schottky and Frenkel pairs, nearly all in halides, and a like calculation of neutral oxygen vacancies was 0.8 eV off."}}, "run_times": {"this_property": ["Our DFT code, r²SCAN single point (8 atoms, 64 k-points): 7 s on 4 vCPUs (AMD EPYC).", "Our DFT code, HSE06 single point with band energies (8 atoms, 147 k-points, bands at 2 k-points): 52 s on 16 vCPUs (AMD EPYC).", "Our DFT code, r²SCAN single point with band energies (8 atoms, 128 k-points, bands at 4 k-points): 7 s on 4 vCPUs (AMD EPYC).", "Our DFT code, r²SCAN DFPT Γ-point phonons, permittivity and Born charges with their ground state (8 atoms, 144 k-points, 486-point k-mesh for the density and further k-points of its own for the field's response): 33 s on 16 vCPUs (AMD EPYC).", "pydefect, finite-size charge corrections, 9 runs: 2 s each on 4 vCPUs (AMD EPYC), summing to 18 s.", "Its runs, timed or not, include those on the perfect crystal, and any on an element, but not those behind its hull of competing phases."]}}